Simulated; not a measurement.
{"material": "amorphous Mg₀.₈Nb₀.₂O₁.₁₁N₀.₁₂ on monolayer MoTe₂", "family": "amorphous insulators on monolayer channels", "design": {"channel": "MoTe2", "host": "Mg", "guest": "Nb", "share": 0.2, "nitrogen": 0.1}, "what": "one cell of amorphous Mg₀.₈Nb₀.₂O₁.₁₁N₀.₁₂", "formula": "Mg44Nb11N7O61", "method": "Quenched from the melt with the learned potential PET-MAD, which also gave the vibrations, and relaxed with its cell in r²SCAN (our DFT code). The gap with vibrations is from one snapshot, so its difference from the gap at rest is noisy. A gap is at Γ. It passes over one filled level for every 20 anions, and up to as many empty ones that are spread over fewer than ten atoms. The optical permittivity is from r²SCAN in VASP.", "check_against_measurements": {"summary": "This method failed its check, against 20 barriers for holes by photoemission on MoS₂ and WS₂ of one or more layers. A change of insulator was 1.31 eV off (root mean square), where 0.5 was allowed and predicting no change gives 1.28. The values were 1.0 eV off, and the worst, one each of TiO₂ and ZnO, 2.5 eV. Three changes of channel on silica were 0.95 eV off, against 0.57. Six conduction edges by internal photoemission were from 0.4 eV too low to 1.4 eV too high. These figures are from before hydrogen was tethered to the anions in the melt. The channel's gap, which the barrier for electrons subtracts, is unchecked, as are the density, the permittivity and the bonds.", "properties": {}}, "caveats": ["By our own rule, a cell is partly crystallised if its cations' strongest Bragg peak is over half a perfect crystal's. Glassy ones have 0.15 to 0.4 of it, and some lie between.", "The hybrid's gaps of these glasses can miss those of real films by about 2 eV either way. Silica's is 9.9 eV against a measured 8.9 (Afanas'ev and Stesmans, 2000)."], "quench_ps": 14.7, "partly_crystallised": false, "density_g_cm3": 3.585, "optical_permittivity_zz": 3.573, "gap_ev": {"r2scan": 3.73, "hse06": 4.812, "dielectric_dependent_pbe0": 5.824, "dielectric_dependent_pbe0_with_vibrations": 5.483}, "cations": {"Mg": {"anions_around": 4.773, "median_bond_angstrom": 2.032}, "Nb": {"anions_around": 5.364, "median_bond_angstrom": 1.977}}, "largest_force_left_ev_angstrom": 0.022, "structure_from_learned_potential": {"lattice_angstrom": [[11.391, 0.0, 0.0], [0.0, 11.391, 0.0], [0.0, 0.0, 11.391]], "sites_fractional": [["O", 0.4919, 0.5938, 0.4664], ["Nb", 0.8324, 0.4753, 0.9224], ["N", 0.812, 0.6009, 0.8232], ["O", 0.5219, 0.1203, 0.2532], ["Mg", 0.3691, 0.7332, 0.4715], ["O", 0.9599, 0.0197, 0.1425], ["Mg", 0.0075, 0.4341, 0.2129], ["O", 0.6119, 0.3284, 0.5008], ["Mg", 0.9742, 0.2192, 0.9041], ["O", 0.9398, 0.6846, 0.4693], ["O", 0.9163, 0.7606, 0.6973], ["O", 0.1624, 0.0008, 0.9937], ["Mg", 0.013, 0.8249, 0.8366], ["N", 0.2323, 0.7372, 0.8646], ["Mg", 0.7121, 0.4941, 0.697], ["N", 0.2408, 0.5112, 0.0307], ["Mg", 0.5429, 0.3869, 0.8641], ["Mg", 0.1988, 0.7807, 0.671], ["Mg", 0.538, 0.9132, 0.9019], ["Mg", 0.1121, 0.9281, 0.1368], ["Mg", 0.1578, 0.2925, 0.7489], ["Nb", 0.8308, 0.0919, 0.4605], ["Mg", 0.0895, 0.4042, 0.9776], ["Mg", 0.6236, 0.7244, 0.5082], ["O", 0.8454, 0.2391, 0.5398], ["Mg", 0.0896, 0.1788, 0.3509], ["Mg", 0.8387, 0.6193, 0.3453], ["O", 0.8549, 0.7275, 0.2077], ["Mg", 0.6811, 0.7742, 0.2089], ["O", 0.1721, 0.5457, 0.4523], ["O", 0.2503, 0.154, 0.699], ["Mg", 0.1974, 0.9415, 0.394], ["O", 0.6699, 0.6701, 0.3526], ["O", 0.9532, 0.5127, 0.0419], ["Nb", 0.2115, 0.5149, 0.6104], ["O", 0.5133, 0.218, 0.8144], ["Mg", 0.9253, 0.3248, 0.6742], ["Mg", 0.41, 0.0919, 0.7403], ["O", 0.5115, 0.9428, 0.7343], ["O", 0.0134, 0.2839, 0.0954], ["O", 0.0845, 0.3883, 0.613], ["O", 0.5917, 0.4379, 0.2725], ["Mg", 0.6397, 0.3584, 0.1277], ["Mg", 0.0955, 0.7004, 0.3893], ["N", 0.8308, 0.9179, 0.3812], ["O", 0.0022, 0.1714, 0.7363], ["O", 0.8462, 0.4674, 0.5944], ["O", 0.6959, 0.0994, 0.7017], ["O", 0.5114, 0.8578, 0.503], ["O", 0.5458, 0.442, 0.6976], ["O", 0.0839, 0.6065, 0.2325], ["Mg", 0.4424, 0.1758, 0.9724], ["Mg", 0.0184, 0.4313, 0.4513], ["O", 0.3211, 0.387, 0.5492], ["O", 0.3737, 0.7017, 0.2975], ["O", 0.1751, 0.0862, 0.2297], ["O", 0.646, 0.7694, 0.8955], ["Nb", 0.7566, 0.7625, 0.7689], ["N", 0.6617, 0.0643, 0.4529], ["Nb", 0.6416, 0.0491, 0.143], ["O", 0.8436, 0.117, 0.9228], ["Mg", 0.772, 0.3774, 0.4572], ["Mg", 0.8892, 0.8389, 0.5383], ["Nb", 0.9047, 0.8886, 0.2457], ["O", 0.9637, 0.3831, 0.8485], ["Mg", 0.5923, 0.2496, 0.6584], ["Nb", 0.2892, 0.5756, 0.8895], ["Mg", 0.1541, 0.1688, 0.0734], ["O", 0.3622, 0.4828, 0.2507], ["O", 0.1504, 0.2385, 0.9145], ["N", 0.3526, 0.2336, 0.369], ["O", 0.646, 0.6596, 0.6671], ["O", 0.8816, 0.4517, 0.3415], ["O", 0.1622, 0.0892, 0.4784], ["O", 0.7224, 0.8591, 0.6146], ["Nb", 0.3433, 0.1265, 0.2518], ["O", 0.3547, 0.0178, 0.8895], ["Mg", 0.9427, 0.6077, 0.6289], ["Mg", 0.4911, 0.6069, 0.716], ["Mg", 0.6836, 0.1684, 0.8755], ["Mg", 0.8635, 0.055, 0.7478], ["O", 0.4608, 0.5691, 0.8861], ["O", 0.6984, 0.4911, 0.0245], ["O", 0.1082, 0.3462, 0.3329], ["Mg", 0.8754, 0.9574, 0.9956], ["Mg", 0.3627, 0.387, 0.1062], ["O", 0.3371, 0.6351, 0.6434], ["Mg", 0.412, 0.8253, 0.1838], ["O", 0.2439, 0.8136, 0.116], ["O", 0.4746, 0.1253, 0.5783], ["Mg", 0.8948, 0.1788, 0.1626], ["O", 0.9201, 0.0077, 0.5805], ["O", 0.5038, 0.3377, 0.0242], ["O", 0.7242, 0.2014, 0.1532], ["Mg", 0.5898, 0.6322, 0.9891], ["Mg", 0.1869, 0.0745, 0.8405], ["O", 0.5557, 0.663, 0.1522], ["Mg", 0.9871, 0.6724, 0.1022], ["O", 0.0672, 0.8616, 0.2957], ["N", 0.5845, 0.0599, 0.995], ["Mg", 0.5395, 0.2033, 0.413], ["O", 0.7621, 0.9263, 0.1267], ["O", 0.1067, 0.6271, 0.673], ["Nb", 0.5141, 0.5787, 0.2938], ["O", 0.2358, 0.4534, 0.7876], ["Mg", 0.5214, 0.9603, 0.3664], ["Nb", 0.28, 0.87, 0.9602], ["Nb", 0.6037, 0.9854, 0.6038], ["O", 0.1239, 0.9283, 0.7451], ["Mg", 0.2507, 0.6177, 0.1918], ["O", 0.7276, 0.355, 0.8293], ["O", 0.3245, 0.2126, 0.1024], ["Mg", 0.3012, 0.1896, 0.538], ["Mg", 0.0883, 0.0583, 0.6283], ["O", 0.4337, 0.827, 0.0046], ["O", 0.9943, 0.8183, 0.0114], ["O", 0.9174, 0.1534, 0.3336], ["Mg", 0.2665, 0.3999, 0.3727], ["O", 0.8345, 0.9018, 0.8354], ["O", 0.2111, 0.8024, 0.496], ["O", 0.3545, 0.9639, 0.314], ["O", 0.5655, 0.9008, 0.2176], ["Mg", 0.4854, 0.4365, 0.5374]]}, "structure_after_r2scan": {"lattice_angstrom": [[11.472, -0.17, -0.335], [-0.17, 10.977, 0.011], [-0.335, 0.011, 11.656]], "sites_fractional": [["O", 0.4922, 0.5904, 0.4636], ["Nb", 0.825, 0.4722, 0.9293], ["N", 0.8009, 0.6037, 0.8367], ["O", 0.5228, 0.1322, 0.2405], ["Mg", 0.3634, 0.7218, 0.4687], ["O", 0.9773, 0.0178, 0.1268], ["Mg", 0.0064, 0.4336, 0.2215], ["O", 0.6105, 0.3385, 0.5169], ["Mg", 0.9716, 0.2159, 0.8912], ["O", 0.949, 0.6888, 0.4702], ["O", 0.9063, 0.7473, 0.6972], ["O", 0.1692, 0.9904, 0.9913], ["Mg", 0.0152, 0.8176, 0.8325], ["N", 0.2337, 0.7369, 0.8604], ["Mg", 0.7073, 0.4943, 0.7022], ["N", 0.2407, 0.5102, 0.0247], ["Mg", 0.5395, 0.3891, 0.8712], ["Mg", 0.2019, 0.7908, 0.664], ["Mg", 0.5346, 0.9095, 0.9039], ["Mg", 0.1096, 0.9083, 0.1263], ["Mg", 0.1586, 0.2945, 0.7509], ["Nb", 0.8236, 0.0845, 0.447], ["Mg", 0.0821, 0.406, 0.9887], ["Mg", 0.6213, 0.7254, 0.5098], ["O", 0.8755, 0.2502, 0.5039], ["Mg", 0.0831, 0.165, 0.3323], ["Mg", 0.8444, 0.6234, 0.3474], ["O", 0.8581, 0.7381, 0.2122], ["Mg", 0.6878, 0.7787, 0.2306], ["O", 0.2076, 0.5618, 0.4477], ["O", 0.2436, 0.1525, 0.6973], ["Mg", 0.2055, 0.9472, 0.3874], ["O", 0.6754, 0.663, 0.3643], ["O", 0.9473, 0.5069, 0.0514], ["Nb", 0.2172, 0.518, 0.6032], ["O", 0.5076, 0.216, 0.8195], ["Mg", 0.9243, 0.3288, 0.6731], ["Mg", 0.4037, 0.0892, 0.7438], ["O", 0.5142, 0.9363, 0.7366], ["O", 0.0262, 0.2839, 0.1048], ["O", 0.0801, 0.393, 0.6102], ["O", 0.5829, 0.4146, 0.2867], ["Mg", 0.6378, 0.3655, 0.1337], ["Mg", 0.0985, 0.7004, 0.3905], ["N", 0.8181, 0.9081, 0.3821], ["O", 0.9899, 0.1714, 0.7309], ["O", 0.8352, 0.467, 0.6059], ["O", 0.6954, 0.1118, 0.7058], ["O", 0.514, 0.8648, 0.5003], ["O", 0.5399, 0.4442, 0.708], ["O", 0.0863, 0.6065, 0.2343], ["Mg", 0.4417, 0.1742, 0.9745], ["Mg", 0.9969, 0.3742, 0.4533], ["O", 0.3159, 0.3793, 0.5523], ["O", 0.3849, 0.7001, 0.297], ["O", 0.1816, 0.0789, 0.2293], ["O", 0.647, 0.7734, 0.8942], ["Nb", 0.7544, 0.7644, 0.771], ["N", 0.6587, 0.0837, 0.4536], ["Nb", 0.6428, 0.0563, 0.143], ["O", 0.8431, 0.1276, 0.9499], ["Mg", 0.7638, 0.3893, 0.4621], ["Mg", 0.883, 0.8342, 0.5412], ["Nb", 0.9071, 0.9117, 0.2542], ["O", 0.9585, 0.3885, 0.8515], ["Mg", 0.5839, 0.2551, 0.6682], ["Nb", 0.293, 0.5727, 0.8895], ["Mg", 0.1487, 0.1584, 0.0713], ["O", 0.36, 0.4786, 0.2464], ["O", 0.1438, 0.2318, 0.9121], ["N", 0.3604, 0.2374, 0.3686], ["O", 0.6433, 0.6625, 0.6668], ["O", 0.8784, 0.4509, 0.3457], ["O", 0.1568, 0.0914, 0.4725], ["O", 0.7211, 0.8719, 0.6211], ["Nb", 0.3467, 0.1303, 0.2499], ["O", 0.3553, 0.011, 0.887], ["Mg", 0.9511, 0.6016, 0.6183], ["Mg", 0.4946, 0.6157, 0.7298], ["Mg", 0.685, 0.1678, 0.8783], ["Mg", 0.8557, 0.0473, 0.7252], ["O", 0.4631, 0.5724, 0.8925], ["O", 0.6988, 0.4949, 0.0309], ["O", 0.1042, 0.3394, 0.3398], ["Mg", 0.8766, 0.9487, 0.995], ["Mg", 0.3611, 0.3865, 0.1015], ["O", 0.347, 0.6391, 0.6432], ["Mg", 0.4166, 0.8293, 0.189], ["O", 0.2482, 0.8026, 0.1174], ["O", 0.4682, 0.1196, 0.5906], ["Mg", 0.8915, 0.1722, 0.1258], ["O", 0.9157, 0.0097, 0.5724], ["O", 0.5001, 0.3424, 0.0269], ["O", 0.7281, 0.2124, 0.1569], ["Mg", 0.5935, 0.6393, 0.9998], ["Mg", 0.1849, 0.0679, 0.8386], ["O", 0.5639, 0.6535, 0.163], ["Mg", 0.9768, 0.672, 0.1099], ["O", 0.0653, 0.864, 0.2944], ["N", 0.5854, 0.0606, 0.9963], ["Mg", 0.5506, 0.2489, 0.3794], ["O", 0.769, 0.9402, 0.1316], ["O", 0.1148, 0.6321, 0.6593], ["Nb", 0.5124, 0.5726, 0.2975], ["O", 0.2466, 0.4524, 0.7795], ["Mg", 0.5296, 0.9741, 0.3654], ["Nb", 0.2842, 0.8635, 0.9648], ["Nb", 0.59, 0.992, 0.6071], ["O", 0.1164, 0.9275, 0.7369], ["Mg", 0.2485, 0.6206, 0.1874], ["O", 0.7194, 0.3517, 0.8385], ["O", 0.3219, 0.2082, 0.0984], ["Mg", 0.3003, 0.1911, 0.5356], ["Mg", 0.085, 0.0631, 0.6205], ["O", 0.4388, 0.8216, 0.0133], ["O", 0.9954, 0.8066, 0.0039], ["O", 0.9119, 0.1115, 0.3081], ["Mg", 0.2643, 0.4017, 0.3716], ["O", 0.845, 0.9079, 0.8318], ["O", 0.2198, 0.8107, 0.4932], ["O", 0.363, 0.9633, 0.3104], ["O", 0.5733, 0.9052, 0.2241], ["Mg", 0.4789, 0.4394, 0.5495]]}, "run_times": ["r²SCAN and HSE06 on the channel in our DFT code, 2 runs (3 to 12 atoms): 17 to 235 s each on 16 vCPUs (AMD EPYC, Intel Xeon).", "melt, quench and vibrations of the glass with PET-MAD, 6 runs (123 atoms): 2,647 to 3,826 s each on 4 vCPUs (AMD EPYC).", "r²SCAN relaxation of the glass in our DFT code, 6 runs (123 atoms): 185 to 620 s each on 16 vCPUs (AMD EPYC).", "levels of the glass in our DFT code, once with HSE06 and twice with dielectric-dependent PBE0, 6 runs (123 atoms): 442 to 707 s each on 16 vCPUs (AMD EPYC, Intel Xeon).", "melt and quench of the film with PET-MAD, 16 runs (180 atoms): 2,513 to 4,135 s each on 4 vCPUs (AMD EPYC).", "relaxation of the sheet on the film with PET-MAD and D3, 16 runs (216 atoms): 531 to 1,102 s each on 4 vCPUs (AMD EPYC).", "r²SCAN+rVV10 relaxation of the stack in our DFT code, 16 runs (216 atoms): 117 to 343 s each on 16 vCPUs (AMD EPYC, Intel Xeon)."]}